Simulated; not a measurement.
{"formula": "BiCdVO5", "space_group": "Pna2_1", "property": "orbital make-up of the electronic states", "method": {"name": "r²SCAN, with Löwdin's projections of the states", "program": "our DFT code", "known_error": "In our tests on 61 crystals, our DFT code and VASP agreed within 0.05 eV on a centre and 1 point on a share nine times in ten, but another choice of orbitals often changes a share by 10 to 60% of itself, and typically moves a centre by 0.1 eV, or by 0.3 for an early metal's d and 0.7 for a metal's p."}, "notes": ["Our DFT code projects the states on free atoms' orbitals, made orthogonal by Löwdin's method, and our own script averages over energy, so counts and shares are approximate.", "A shell's centre is the mean energy of the middle 80% of its filled states, over all its element's atoms, and its marks are the means around their 10% and 90% points. Its count includes its share of the bonds, so a formally empty shell has one too.", "What a shell has below the lowest energy that is counted, as in the 2s bands of N, O and F, is left out, so its count can be short.", "In our tests against measurement (in arXiv:1505.05245 and arXiv:2007.11150), r²SCAN put the d states of Zn and Cd 1.6 to 3.2 eV too high.", "Energies are from the valence-band top, and states are counted down to −12 eV, or −17 for Bi 6s and Cd 4d. A shell may have gaps between its marks, so its centre is a mean and needn't be a level. Weight in a distant band can pull a mark far out, and the centre too.", "The shares of the highest filled and the lowest empty state are means over any states that are degenerate with them. Those within 0.3 eV can differ, since a flatter band nearby can outweigh that state.", "The rest of the states lies in shells that aren't named, such as most elements' outer s, or in no orbital, as between the atoms. Most metals' empty p shells aren't projected on, so their neighbours' counts and shares take in part of that weight.", "These states are calculated without spin–orbit coupling, which would split Bi 6p.", "The remaining notes are on the crystal's structure and ground state.", "With spin–orbit coupling a gap in r²SCAN is usually too narrow, so it needn't be nearer the real one than the gap without."], "caution": "The crystal's structure or ground state is in some doubt; see the notes after the results.", "values": {"filled_shells": {"Bi 6s": {"electrons_per_atom": 1.7, "centre_eV": -7.88, "lower_mark_eV": -9.7, "upper_mark_eV": -1.0}, "Bi 6p": {"electrons_per_atom": 1.3, "centre_eV": -3.4, "lower_mark_eV": -5.0, "upper_mark_eV": -1.1}, "Cd 4d": {"electrons_per_atom": 9.9, "centre_eV": -6.43, "lower_mark_eV": -6.7, "upper_mark_eV": -4.8}, "V 3d": {"electrons_per_atom": 2.9, "centre_eV": -3.34, "lower_mark_eV": -4.7, "upper_mark_eV": -1.8}, "O 2p": {"electrons_per_atom": 4.9, "centre_eV": -2.38, "lower_mark_eV": -4.8, "upper_mark_eV": -0.7}}, "shares_within_0.3_eV_of_the_valence_band_top_percent": {"O 2p": 82, "Bi 6s": 9, "Bi 6p": 4, "Cd 4d": 2, "V 3d": 2, "the rest": 2}, "shares_within_0.3_eV_of_the_conduction_band_bottom_percent": {"V 3d": 62, "O 2p": 19, "Bi 6p": 10, "the rest": 9}, "shares_of_the_highest_filled_state_percent": {"O 2p": 80, "Bi 6s": 11, "Bi 6p": 5, "Cd 4d": 2, "V 3d": 1, "the rest": 2}, "shares_of_the_lowest_empty_state_percent": {"V 3d": 62, "O 2p": 15, "Bi 6p": 9, "the rest": 14}}, "structure": {"cell": {"a": 14.247, "b": 5.506, "c": 11.712}, "sites": [["Bi", "4a", 0.0861, 0.2465, 0], ["Bi", "4a", 0.1994, 0.7766, 0.1505], ["Cd", "4a", 0.0443, 0.2665, 0.6428], ["Cd", "4a", 0.0878, 0.2899, 0.3009], ["V", "4a", 0.153, 0.8016, 0.4653], ["V", "4a", 0.1565, 0.7745, 0.8155], ["O", "4a", 0.0644, 0.5713, 0.8057], ["O", "4a", 0.0785, 0.0192, 0.1515], ["O", "4a", 0.0869, 0.0664, 0.4642], ["O", "4a", 0.087, 0.5202, 0.1322], ["O", "4a", 0.0932, 0.6018, 0.5459], ["O", "4a", 0.1374, 0.0336, 0.7392], ["O", "4a", 0.1562, 0.6711, 0.3315], ["O", "4a", 0.1639, 0.8675, 0.9564], ["O", "4a", 0.236, 0.3472, 0.0188], ["O", "4a", 0.2412, 0.1401, 0.2763]], "relaxed_in": "r²SCAN", "starting_structure": "a measured one from the Crystallography Open Database"}, "ground_state": {"method": "r²SCAN", "program": "our DFT code", "energy_above_hull_meV_per_atom": 0, "magnetic_order": "none"}, "notes_on_the_results": {"notes": ["The remaining notes are on the crystal's structure and ground state.", "The ground state's band edges weren't searched for again with spin–orbit coupling, so its gap with that may be too wide.", "Without spin–orbit coupling, a wide gap in r²SCAN of an oxide of Bi is typically within about 10% of the measured edge of absorption."]}, "run_times": {"this_property": ["Our DFT code, r²SCAN single point with density of states (64 atoms, 45 k-points, 200-point k-mesh for the density of states): 19 min on 16 vCPUs (Intel Xeon)."]}}